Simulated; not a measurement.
{"formula": "Y3GaAl3", "space_group": "Imm2", "property": "a calculation that gave no result", "of": {"calculation": "magnetocrystalline anisotropy", "settings": {"functional": "r2SCAN", "self-consistent": false}}, "method": {"name": "magnetocrystalline anisotropy, for the crystal as relaxed in r²SCAN", "program": "dft"}, "notes": ["The remaining notes are on the crystal's structure and ground state.", "r²SCAN can give a metal moments that are too large, or that the real one lacks, and can choose the wrong order."], "caution": "The crystal's structure or ground state is in some doubt; see the notes after the results.", "structure": {"cell": {"a": 3.79, "b": 4.386, "c": 19.304}, "sites": [["Y", "2a", 0, 0, 0], ["Y", "2a", 0, 0, 0.3841], ["Y", "2b", 0, 0.5, 0.1902], ["Ga", "2b", 0, 0.5, 0.6255], ["Al", "2a", 0, 0, 0.5528], ["Al", "2a", 0, 0, 0.8302], ["Al", "2b", 0, 0.5, 0.7563]], "relaxed_in": "r²SCAN", "starting_structure": "a calculated one from the Alexandria database"}, "ground_state": {"method": "r²SCAN", "program": "dft", "energy_above_hull_meV_per_atom": 57, "magnetic_order": "ferromagnetic", "kind_of_order_is_decided_in_this_method": false}, "notes_on_the_results": {"notes": ["The anisotropy is not settled, since the spins' response to spin–orbit coupling could not be solved.", "The remaining notes are on the crystal's structure and ground state.", "The magnetic order is undecided, since the lowest states are too close to rank with confidence."]}, "run_times": {"this_calculation": ["r²SCAN single point with force-theorem magnetic anisotropy, stopped by an error (7 atoms, 240 k-points, spin-polarised): 41 s on 16 vCPUs (AMD EPYC)."]}}